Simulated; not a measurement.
{"reaction": "GeCl3(NEt2) → GeHCl3 + EtN=CHMe", "what": "β-Hydride elimination from NEt2 in trichloro(diethylamino)germane, in the gas", "ligands": {"NEt2": "diethylamido"}, "about": "Each species is calculated as one uncharged molecule in vacuum, in its lowest form found, whatever its form in a real solid, liquid or vapour. Molecules are chosen to fill series, and some have never been made.", "series": ["β-Hydride elimination from NEt2 in MCl3(NEt2), in the gas", "β-Hydride elimination from X in GeCl3X, in the gas", "β-Hydride elimination from NEt2 in Ge(NEt2)Z3, in the gas"], "method": {"program": "The DFT code, in Gaussian basis sets, with all electrons and scalar relativity (X2C).", "structures": "Shapes, conformers and spins were searched with the learned potential OrbMol-v2. The lowest few of each spin were then relaxed in PBE0-D3(BJ), which also gave the harmonic vibrations. That used x2c-TZVPPall on C and H, and the energies' basis on other atoms.", "energies": "Single points on those structures, each with a search for lower electronic states, in x2c-TZVPPall (quadruple zeta from K on) with added diffuse functions, and with no counterpoise correction. Open shells are unrestricted, and so is a singlet where that lowers it. Each species has the spin that is lowest in ωB97M-V, which is the main method. ωB97M(2) is a double hybrid.", "CCSD(T)": "On restricted Hartree–Fock orbitals, in x2c-TZVPPall, plus MP2's change on going to x2c-QZVPPall with added diffuse functions. Hf to Hg instead have cc-pwCVTZ-PP and cc-pwCVQZ-PP, with core potentials. The valence is correlated, with any shells just under it, and the rest is frozen. It isn't extrapolated to a complete basis.", "thermal_terms": "An ideal gas at 1 bar, of rigid rotors with PBE0-D3(BJ)'s unscaled harmonic vibrations. The entropy of modes under about 100 cm⁻¹ is damped by Grimme's formula. Only one conformer counts, so entropies and free energies of floppy molecules are rough. All the methods share these terms, and the spin–orbit shift.", "charges_and_bond_orders": "Intrinsic charges and spin populations come from the DFT code's own form of intrinsic atomic orbitals, and bond orders are Wiberg–Mayer indices in similar orbitals.", "spin_orbit_coupling": "Only degenerate radicals' first-order lowering is counted, from their PBE0 orbitals, or for a free atom from the DFT code's built-in PBE atom."}, "check_against_measurements": "This kind of step is unchecked, as the check had no such case. On 16 measured enthalpies of reductive elimination (of H2, CH4, SiH4 or a halogen, mostly from groups 13 and 14), ωB97M-V is off by a mean of 11 kJ/mol (3.7%), and passes the marks that were set beforehand.", "check_of_the_search": "Of 139 random reactions that were searched again, with 2.5 times the effort and other random starts, 0 of 263 species and 2 of 32 saddles came out over 4 kJ/mol lower. The largest fall in a barrier was 41 kJ/mol (13%). The reaction enthalpies moved by a mean of 0.1 kJ/mol (0.04%). That leaves out 1 whose repeat hadn't ended.", "products_less_reactants": {"enthalpy_at_298_K_kJ_per_mol": {"ωB97M-V": 96.5, "PBE0-D3(BJ)": 103.1, "r²SCAN-D4": 94.8, "ωB97M(2)": 100.2, "CCSD(T)": 99.4}, "agreement": "The 5 values agree on its sign. They span 8 kJ/mol, or 9% of ωB97M-V's.", "its_parts_kJ_per_mol": {"ωB97M-V electronic energy": 114.2, "spin–orbit shift": 0.0, "PBE0-D3(BJ) zero-point energy": -17.9, "heating to 298 K": 0.2}, "PBE0-D3(BJ)_entropy_at_298_K_J_per_mol_K": 178, "ωB97M-V_Gibbs_energy_at_1_bar_kJ_per_mol": {"298 K": 44, "500 K": 5, "700 K": -34}, "D3(BJ)_dispersion's_part_of_PBE0's_value_kJ_per_mol": 22.0}, "barrier": {"path": "One step, in the reactant's spin, in which a hydrogen moves from the ligand's β carbon to the centre, through a four-membered ring. No other mechanism was searched, and one may be faster.", "search": "It's the lowest found in 24 tries with the learned potential OrbMol-v2, refined in PBE0-D3(BJ). Only the potential's own saddle, which lies close by, was followed downhill to both sides.", "check_against_measurements": "This reaction counts as unchecked, as the check had too few cases like it. A check on 9 measured activation energies (of β-hydride elimination from alkyls of B, Al and Ga, and of the decay of SiH4, Si2H6 and GeH4) missed its marks, as only 5 gave a saddle in PBE0. With ωB97M-V added for such saddles, 9 of the same cases give one, and ωB97M-V is off by a mean of 10 kJ/mol (6.3%), and most on Si2H6, whose saddle lies under its products. Its changes between like molecules are 83% off, and too few are clear for a verdict.", "from_the_separate_reactants_to_the_saddle_without_tunnelling": {"enthalpy_at_298_K_kJ_per_mol": {"ωB97M-V": 273.0, "PBE0-D3(BJ)": 262.0, "r²SCAN-D4": 249.9, "ωB97M(2)": 278.8, "CCSD(T)": 280.4}, "agreement": "The 5 values agree on its sign. They span 31 kJ/mol, or 11% of ωB97M-V's.", "its_parts_kJ_per_mol": {"ωB97M-V electronic energy": 289.7, "spin–orbit shift": 0.0, "PBE0-D3(BJ) zero-point energy": -16.3, "heating to 298 K": -0.4}, "PBE0-D3(BJ)_entropy_at_298_K_J_per_mol_K": -6, "ωB97M-V_Gibbs_energy_at_1_bar_kJ_per_mol": {"298 K": 275, "500 K": 276, "700 K": 277}, "D3(BJ)_dispersion's_part_of_PBE0's_value_kJ_per_mol": -0.2}, "saddle_in_PBE0-D3(BJ)": {"imaginary_wavenumber_cm⁻¹": 891, "breaking": [{"bond": "C–H", "length_Å": 1.767, "order": 0.25}, {"bond": "Ge–N", "length_Å": 1.918, "order": 0.61}], "forming": [{"bond": "Ge–H", "length_Å": 1.721, "order": 0.48}], "moving_hydrogen's_intrinsic_charge_e": -0.16, "centre's_intrinsic_charge_e": 1.01, "atoms_Å": "Ge 0.000 0.000 0.000; Cl 0.391 1.720 1.286; Cl -1.145 -1.829 0.255; Cl -1.501 1.007 -1.255; C 3.204 -1.786 -0.626; C 2.283 -0.636 -0.496; N 1.314 -0.327 -1.359; C 0.990 -1.119 -2.534; C 1.917 -0.828 -3.697; H 4.038 -1.491 -1.271; H 3.618 -2.038 0.350; H 2.723 -2.659 -1.063; H 2.629 0.177 0.138; H 1.212 -0.831 0.896; H -0.034 -0.859 -2.805; H 0.986 -2.188 -2.294; H 1.890 0.233 -3.948; H 2.950 -1.099 -3.473; H 1.606 -1.398 -4.574"}}, "rates": {"method": "Transition-state theory for this one path, with no tunnelling or recrossing. It's capped where the step or its reverse would outrun the collisions of hard spheres 5 Å across. It's the forward rate alone, in the high-pressure limit, so a small molecule at a reactor's pressure can be far slower, and a surface far faster. The rates aren't checked against measurements, and an error of 10 kJ/mol changes one 8-fold at 300 °C. The methods share their entropies, whose error can be tenfold too, and isn't in the spread.", "200 °C": {"log10_of_the_rate_per_s": {"ωB97M-V": -17.4, "PBE0-D3(BJ)": -16.2, "r²SCAN-D4": -14.9, "ωB97M(2)": -18.1, "CCSD(T)": -18.3}, "spread_across_methods_in_powers_of_ten": 3.4, "in_ωB97M-V": {"set_by": "the saddle", "ΔH_kJ_per_mol": 273, "log10_of_the_prefactor_of_exp(−ΔH/RT)_per_s": 12.7}}, "300 °C": {"log10_of_the_rate_per_s": {"ωB97M-V": -12.1, "PBE0-D3(BJ)": -11.1, "r²SCAN-D4": -10.0, "ωB97M(2)": -12.6, "CCSD(T)": -12.8}, "spread_across_methods_in_powers_of_ten": 2.8, "in_ωB97M-V": {"set_by": "the saddle", "ΔH_kJ_per_mol": 273, "log10_of_the_prefactor_of_exp(−ΔH/RT)_per_s": 12.8}}, "400 °C": {"log10_of_the_rate_per_s": {"ωB97M-V": -8.3, "PBE0-D3(BJ)": -7.5, "r²SCAN-D4": -6.5, "ωB97M(2)": -8.8, "CCSD(T)": -8.9}, "spread_across_methods_in_powers_of_ten": 2.4, "in_ωB97M-V": {"set_by": "the saddle", "ΔH_kJ_per_mol": 273, "log10_of_the_prefactor_of_exp(−ΔH/RT)_per_s": 12.8}}}, "species": [{"species": "GeCl3(NEt2)", "name": "trichloro(diethylamino)germane", "formula": "C4H10Cl3GeN", "spin": "singlet", "starts_relaxed": {"by the learned potential": 32, "by DFT, until clearly higher": 3}, "in_PBE0-D3(BJ)": {"bonds_to_the_centre": [{"ligand": "Cl", "count": 2, "distances_Å": {"Ge–Cl": 2.125}, "bond_order": 0.89, "relaxed_force_constant_N_per_m": 261, "ligand's_intrinsic_charge_e": -0.28}, {"ligand": "Cl", "count": 1, "distances_Å": {"Ge–Cl": 2.147}, "bond_order": 0.83, "relaxed_force_constant_N_per_m": 234, "ligand's_intrinsic_charge_e": -0.31}, {"ligand": "NEt2", "count": 1, "distances_Å": {"Ge–N": 1.794}, "bond_order": 0.9, "relaxed_force_constant_N_per_m": 352, "ligand's_intrinsic_charge_e": -0.22}], "angles_degrees": {"Cl–Ge–Cl": [106, 107, 109], "Cl–Ge–N": [109, 110, 115]}, "centre's_charge_e": {"intrinsic": 1.1, "Bader": 2.03}, "dipole_moment_D": 3.07, "highest_filled_level_eV": -7.16, "orbital_gap_eV": 5.68, "zero_point_energy_kJ_per_mol": 378.1, "entropy_at_298_K_J_per_mol_K": 482, "strongest_harmonic_infrared_bands_[cm⁻¹,km/mol]": [[426, 72], [446, 79], [1214, 88], [3056, 59], [3132, 65]], "atoms_Å": "Ge 0.000 0.000 0.000; Cl 0.349 1.142 1.757; Cl -0.789 -1.897 0.624; Cl -1.541 0.923 -1.139; C 3.170 -1.661 0.038; C 2.773 -0.233 -0.299; N 1.496 -0.084 -0.987; C 1.364 -0.744 -2.282; C 2.326 -0.188 -3.314; H 3.287 -2.273 -0.858; H 4.124 -1.668 0.568; H 2.423 -2.138 0.676; H 3.543 0.231 -0.923; H 2.732 0.364 0.613; H 0.342 -0.586 -2.634; H 1.497 -1.830 -2.194; H 2.209 0.892 -3.407; H 3.366 -0.400 -3.060; H 2.128 -0.644 -4.286"}}, {"species": "GeHCl3", "name": "trichlorogermane", "formula": "HCl3Ge", "spin": "singlet", "starts_relaxed": {"by the learned potential": 16, "by DFT, until clearly higher": 3}, "in_PBE0-D3(BJ)": {"bonds_to_the_centre": [{"ligand": "H", "count": 1, "distances_Å": {"Ge–H": 1.516}, "bond_order": 0.87, "relaxed_force_constant_N_per_m": 286, "ligand's_intrinsic_charge_e": -0.07}, {"ligand": "Cl", "count": 3, "distances_Å": {"Ge–Cl": 2.123}, "bond_order": 0.9, "relaxed_force_constant_N_per_m": 267, "ligand's_intrinsic_charge_e": -0.28}], "angles_degrees": {"Cl–Ge–Cl": [108], "Cl–Ge–H": [110, 111]}, "centre's_charge_e": {"intrinsic": 0.92, "Bader": 1.84}, "dipole_moment_D": 1.48, "highest_filled_level_eV": -9.39, "orbital_gap_eV": 7.68, "zero_point_energy_kJ_per_mol": 32.2, "entropy_at_298_K_J_per_mol_K": 329, "strongest_harmonic_infrared_bands_[cm⁻¹,km/mol]": [[178, 7], [416, 12], [444, 189], [702, 101], [2209, 36]], "atoms_Å": "Ge 0.000 0.000 0.000; H 1.104 -0.833 -0.620; Cl 0.609 2.025 0.188; Cl -0.490 -0.735 1.931; Cl -1.747 -0.065 -1.206"}}, {"species": "EtN=CHMe", "name": "N-ethylethanimine", "formula": "C4H9N", "smiles": "CC=NCC", "spin": "singlet"}], "run_times": ["search over shapes, conformers and spins, with the learned potential OrbMol-v2, 3 runs (5 to 19 atoms): 15 to 140 s each on 4 vCPUs (AMD EPYC).", "PBE0-D3(BJ) relaxations and vibrations, in the DFT code (19 atoms): 503 s on 8 vCPUs (AMD EPYC).", "single points in four functionals, with PBE0's charges and bond orders, in the DFT code, 2 runs (19 atoms): 155 to 176 s each on 8 vCPUs (AMD EPYC).", "PBE0-D3(BJ) relaxations and vibrations, in the DFT code, 2 runs (5 to 14 atoms): 23 to 222 s each on 4 vCPUs (AMD EPYC).", "single points in four functionals, with PBE0's charges and bond orders, in the DFT code, 2 runs (5 to 14 atoms): 47 to 49 s each on 4 vCPUs (AMD EPYC).", "CCSD(T) in a triple-zeta basis, and MP2 in a quadruple-zeta one, in the DFT code, 2 runs (19 atoms): 441 to 604 s each on 32 vCPUs (AMD EPYC, Intel Xeon).", "CCSD(T) in a triple-zeta basis, and MP2 in a quadruple-zeta one, in the DFT code (5 atoms): 20 s on 8 vCPUs (AMD EPYC).", "CCSD(T) in a triple-zeta basis, and MP2 in a quadruple-zeta one, in the DFT code (14 atoms): 19 s on 16 vCPUs (AMD EPYC).", "search for the saddle point, with the learned potential OrbMol-v2 (19 atoms): 408 s on 4 vCPUs (AMD EPYC).", "PBE0-D3(BJ) saddle search and vibrations, in the DFT code (19 atoms): 248 s on 8 vCPUs (AMD EPYC)."]}